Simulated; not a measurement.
{"series": "Hf on Ga in GaAs", "what_changes": "the dopant's concentration, and with it the shape of its ordered array", "about": "These values are gathered from the members' own records, and the series may have further members that aren't given here. A pair of members is compared in the methods that have both. The methods disagree on it if two put it in opposite orders, each by more than any stated margin, and it's otherwise too close to tell if one is within that margin. Signs are counted likewise. A percentage is null where the mean size is within the margin. Agreement between methods doesn't show that they're right.", "quantities": [{"quantity": "free electrons for each dopant, with holes negative", "methods_and_checks": ["Plane-wave PAW calculations in VASP 6.6.1 (our patched build) of ordered supercells with the undoped lattice, on r²SCAN's structures (with rVV10 in a layered host), with no spin–orbit coupling. Our own script unfolds their bands onto the host's."], "members": [{"member": "1.56% of the Ga sites (3.4×10²⁰ cm⁻³)", "note": "In r²SCAN, TASK and LAK it has a moment. In r²SCAN its own states pin the Fermi level, so its carriers are a rough estimate, which is very sensitive to its bonds and the k-mesh.", "r²SCAN": 0.05, "TASK": 0.0, "LAK": 0.0}, {"member": "3.12% of the Ga sites (6.9×10²⁰ cm⁻³)", "note": "In r²SCAN, TASK and LAK it has a moment. In r²SCAN its own states pin the Fermi level, so its carriers are a rough estimate, which is very sensitive to its bonds and the k-mesh.", "r²SCAN": 0.03, "TASK": 0.0, "LAK": 0.0}, {"member": "6.25% of the Ga sites (1.4×10²¹ cm⁻³)", "note": "In HSE06, r²SCAN, TASK and LAK it has a moment.", "HSE06": 0.0, "r²SCAN": 0.0, "TASK": 0.0, "LAK": 0.0}], "agreement": {"margin": 0.15, "all methods": {"on_each_member's_sign": {"agree": 0, "disagree": 0, "too_close_to_tell": 3}, "on_each_pair's_order": {"agree": 0, "disagree": 0, "too_close_to_tell": 3}}, "TASK against r²SCAN": {"on_each_member's_sign": {"agree": 0, "disagree": 0, "too_close_to_tell": 3}, "on_each_pair's_order": {"agree": 0, "disagree": 0, "too_close_to_tell": 3}, "mean_difference": -0.0267, "mean_absolute_difference_as_percent_of_the_mean_size": null, "mean_absolute_difference_in_changes_between_members_as_percent_of_their_mean_size": null}, "LAK against r²SCAN": {"on_each_member's_sign": {"agree": 0, "disagree": 0, "too_close_to_tell": 3}, "on_each_pair's_order": {"agree": 0, "disagree": 0, "too_close_to_tell": 3}, "mean_difference": -0.0267, "mean_absolute_difference_as_percent_of_the_mean_size": null, "mean_absolute_difference_in_changes_between_members_as_percent_of_their_mean_size": null}}}, {"quantity": "the change in the gap between the host's band edges, at the undoped lattice, in eV", "methods_and_checks": ["Plane-wave PAW calculations in VASP 6.6.1 (our patched build) of ordered supercells with the undoped lattice, on r²SCAN's structures (with rVV10 in a layered host), with no spin–orbit coupling. Our own script unfolds their bands onto the host's. None of these functionals has the carriers' dynamical screening, which narrows a real doped crystal's gap, and only the hybrid has part of their exchange. The gap's narrowing by carriers missed our check: for Si in β-Ga₂O₃ and Zn in GaAs, HSE06 gave only about 12% of that inferred from measurements, and the meta-GGAs about 5%. For 11 isovalent dopants in tetrahedral hosts and In₂O₃, HSE06's change of gap, with the lattice free, always had the measured sign, and a median error of 0.02 eV, or 18% (15 to 34% in the meta-GGAs). It missed our check on the differences between one host's dopants. The array's shape matters. For 147 dopants in two shapes of cell, scaled to one concentration, r²SCAN's change of gap differed by a median of 0.012 eV (28% of it), and for one in ten by over 0.04 eV, or more than its own size. The edges are the host's own, at Γ and at Γ, and each is the mean of any states that the dopant splits, at one k-point of the cell. Its own states, a split-off one or another valley may lie further into the gap."], "members": [{"member": "1.56% of the Ga sites (3.4×10²⁰ cm⁻³)", "note": "In r²SCAN, TASK and LAK it has a moment. In r²SCAN its own states pin the Fermi level, so its carriers are a rough estimate, which is very sensitive to its bonds and the k-mesh.", "r²SCAN": 0.073, "TASK": 0.067, "LAK": 0.066}, {"member": "3.12% of the Ga sites (6.9×10²⁰ cm⁻³)", "note": "In r²SCAN, TASK and LAK it has a moment. In r²SCAN its own states pin the Fermi level, so its carriers are a rough estimate, which is very sensitive to its bonds and the k-mesh.", "r²SCAN": 0.148, "TASK": 0.129, "LAK": 0.13}, {"member": "6.25% of the Ga sites (1.4×10²¹ cm⁻³)", "note": "In HSE06, r²SCAN, TASK and LAK it has a moment.", "HSE06": 0.339, "r²SCAN": 0.345, "TASK": 0.338, "LAK": 0.319}], "agreement": {"margin": 0.01, "all methods": {"on_each_member's_sign": {"agree": 3, "disagree": 0}, "on_each_pair's_order": {"agree": 3, "disagree": 0}}, "TASK against r²SCAN": {"on_each_member's_sign": {"agree": 3, "disagree": 0}, "on_each_pair's_order": {"agree": 3, "disagree": 0}, "mean_difference": -0.0107, "mean_absolute_difference_as_percent_of_the_mean_size": 5.7, "mean_absolute_difference_in_changes_between_members_as_percent_of_their_mean_size": 4.8}, "LAK against r²SCAN": {"on_each_member's_sign": {"agree": 3, "disagree": 0}, "on_each_pair's_order": {"agree": 3, "disagree": 0}, "mean_difference": -0.017, "mean_absolute_difference_as_percent_of_the_mean_size": 9.0, "mean_absolute_difference_in_changes_between_members_as_percent_of_their_mean_size": 7.0}}}, {"quantity": "the Fermi level's depth into the conduction band, in eV", "methods_and_checks": ["Plane-wave PAW calculations in VASP 6.6.1 (our patched build) of ordered supercells with the undoped lattice, on r²SCAN's structures (with rVV10 in a layered host), with no spin–orbit coupling. Our own script unfolds their bands onto the host's. The rise of the absorption edge, or of the Fermi level over the valence edge, missed our check: for 10 donors in oxides and GaN, HSE06's was always above the measured one, by a median of 0.24 eV, or 82%, and the meta-GGAs' by 0.23 to 0.29 eV. It had the right order in 39 of the 41 pairs of one lab's samples that differ by over 0.05 eV. Between two shapes of cell, for 120 donors and acceptors in r²SCAN, the dopant's effect on the Fermi level differed by a median of 0.006 eV (2% of its depth), and for one in ten by over 0.04 eV (9%). Its effect on the mass differed by under 4% of the mass for nine in ten."], "members": [{"member": "1.56% of the Ga sites (3.4×10²⁰ cm⁻³)", "note": "In r²SCAN, TASK and LAK it has a moment. In r²SCAN its own states pin the Fermi level, so its carriers are a rough estimate, which is very sensitive to its bonds and the k-mesh.", "r²SCAN": 0.322}, {"member": "3.12% of the Ga sites (6.9×10²⁰ cm⁻³)", "note": "In r²SCAN, TASK and LAK it has a moment. In r²SCAN its own states pin the Fermi level, so its carriers are a rough estimate, which is very sensitive to its bonds and the k-mesh.", "r²SCAN": 0.37}]}, {"quantity": "the rise of the vertical absorption edge with electrons, at the undoped lattice, in eV", "methods_and_checks": ["Plane-wave PAW calculations in VASP 6.6.1 (our patched build) of ordered supercells with the undoped lattice, on r²SCAN's structures (with rVV10 in a layered host), with no spin–orbit coupling. Our own script unfolds their bands onto the host's. None of these functionals has the carriers' dynamical screening, which narrows a real doped crystal's gap, and only the hybrid has part of their exchange. The rise of the absorption edge, or of the Fermi level over the valence edge, missed our check: for 10 donors in oxides and GaN, HSE06's was always above the measured one, by a median of 0.24 eV, or 82%, and the meta-GGAs' by 0.23 to 0.29 eV. It had the right order in 39 of the 41 pairs of one lab's samples that differ by over 0.05 eV."], "members": [{"member": "1.56% of the Ga sites (3.4×10²⁰ cm⁻³)", "note": "In r²SCAN, TASK and LAK it has a moment. In r²SCAN its own states pin the Fermi level, so its carriers are a rough estimate, which is very sensitive to its bonds and the k-mesh.", "r²SCAN": 0.403}, {"member": "3.12% of the Ga sites (6.9×10²⁰ cm⁻³)", "note": "In r²SCAN, TASK and LAK it has a moment. In r²SCAN its own states pin the Fermi level, so its carriers are a rough estimate, which is very sensitive to its bonds and the k-mesh.", "r²SCAN": 0.526}]}, {"quantity": "the change in the gap once the lattice is free, in eV", "methods_and_checks": ["Plane-wave PAW calculations in VASP 6.6.1 (our patched build) of ordered supercells with the undoped lattice, on r²SCAN's structures (with rVV10 in a layered host), with no spin–orbit coupling. Our own script unfolds their bands onto the host's. None of these functionals has the carriers' dynamical screening, which narrows a real doped crystal's gap, and only the hybrid has part of their exchange. The gap's narrowing by carriers missed our check: for Si in β-Ga₂O₃ and Zn in GaAs, HSE06 gave only about 12% of that inferred from measurements, and the meta-GGAs about 5%. For 11 isovalent dopants in tetrahedral hosts and In₂O₃, HSE06's change of gap, with the lattice free, always had the measured sign, and a median error of 0.02 eV, or 18% (15 to 34% in the meta-GGAs). It missed our check on the differences between one host's dopants. The array's shape matters. For 147 dopants in two shapes of cell, scaled to one concentration, r²SCAN's change of gap differed by a median of 0.012 eV (28% of it), and for one in ten by over 0.04 eV, or more than its own size. The edges are the host's own, at Γ and at Γ, and each is the mean of any states that the dopant splits, at one k-point of the cell. Its own states, a split-off one or another valley may lie further into the gap. To that is added the undoped host's change of gap, in r²SCAN, under the strain that would free the doped cell."], "members": [{"member": "3.12% of the Ga sites (6.9×10²⁰ cm⁻³)", "note": "In r²SCAN, TASK and LAK it has a moment. In r²SCAN its own states pin the Fermi level, so its carriers are a rough estimate, which is very sensitive to its bonds and the k-mesh.", "r²SCAN": 0.075, "TASK": 0.055, "LAK": 0.057}, {"member": "6.25% of the Ga sites (1.4×10²¹ cm⁻³)", "note": "In HSE06, r²SCAN, TASK and LAK it has a moment.", "HSE06": 0.201, "r²SCAN": 0.207, "TASK": 0.2, "LAK": 0.181}], "agreement": {"margin": 0.01, "all methods": {"on_each_member's_sign": {"agree": 2, "disagree": 0}, "on_each_pair's_order": {"agree": 1, "disagree": 0}}, "TASK against r²SCAN": {"on_each_member's_sign": {"agree": 2, "disagree": 0}, "on_each_pair's_order": {"agree": 1, "disagree": 0}, "mean_difference": -0.0135, "mean_absolute_difference_as_percent_of_the_mean_size": 9.6, "mean_absolute_difference_in_changes_between_members_as_percent_of_their_mean_size": 9.8}, "LAK against r²SCAN": {"on_each_member's_sign": {"agree": 2, "disagree": 0}, "on_each_pair's_order": {"agree": 1, "disagree": 0}, "mean_difference": -0.022, "mean_absolute_difference_as_percent_of_the_mean_size": 15.6, "mean_absolute_difference_in_changes_between_members_as_percent_of_their_mean_size": 6.1}}}, {"quantity": "the lattice's mean linear strain over the dopants' density, in Å³", "methods_and_checks": [{"for": ["3.12% of the Ga sites (6.9×10²⁰ cm⁻³)"], "about": "r²SCAN in VASP 6.6.1 (our patched build): the stress of an ordered supercell, relaxed at the undoped lattice, over the host's stiffness. Against measured lattices, for 17 dopants in Si, Ge, diamond, GaAs, GaSb and two oxides, the median error in the strain over the dopants' density was 0.25 Å³, or 9%, with every sign right, which passed our check. In those oxides, Nb's in SrTiO₃ was 1% too large, and Sn's in In₂O₃ 37% too small. It has no layered host. "}, {"for": ["6.25% of the Ga sites (1.4×10²¹ cm⁻³)"], "about": "r²SCAN in VASP 6.6.1 (our patched build): the stress of an ordered supercell, relaxed at the undoped lattice, over the host's stiffness. Against measured lattices, for 17 dopants in Si, Ge, diamond, GaAs, GaSb and two oxides, the median error in the strain over the dopants' density was 0.25 Å³, or 9%, with every sign right, which passed our check. In those oxides, Nb's in SrTiO₃ was 1% too large, and Sn's in In₂O₃ 37% too small. It has no layered host."}], "members": [{"member": "3.12% of the Ga sites (6.9×10²⁰ cm⁻³)", "note": "In r²SCAN, TASK and LAK it has a moment. In r²SCAN its own states pin the Fermi level, so its carriers are a rough estimate, which is very sensitive to its bonds and the k-mesh.", "r²SCAN": 4.48}, {"member": "6.25% of the Ga sites (1.4×10²¹ cm⁻³)", "note": "In HSE06, r²SCAN, TASK and LAK it has a moment.", "r²SCAN": 4.19}]}]}